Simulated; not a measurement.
{"formula": "Cs2C2", "space_group": "P-62m", "property": "band gap", "method": {"name": "HSE06, without phonons or spin–orbit coupling, but for the values that name the coupling", "program": "dft", "known_error": "In our tests on crystals other than halides to which it gave 4 to 6 eV, HSE06 missed 14 measured band gaps by 0.4 eV on average, nearly always too narrow, and 28 edges of absorption by as much, either way."}, "caution": "The crystal's structure or ground state is in some doubt; see the notes after the results.", "values": {"band_gap_eV": 4.11, "gap_type": "indirect", "valence_top_at": "A", "conduction_bottom_at": "Γ", "least_direct_gap_eV": 4.17, "least_direct_gap_at": "Γ", "band_gap_with_spin_orbit_eV": 4.11}, "structure": {"cell": {"a": 8.611, "c": 5.965}, "sites": [["Cs", "3f", 0.2667, 0, 0], ["Cs", "3g", 0.5987, 0, 0.5], ["C", "2e", 0, 0, 0.3944], ["C", "4h", "1/3", "2/3", 0.1057]], "relaxed_in": "r²SCAN", "starting_structure": "a calculated one from the Open Quantum Materials Database"}, "ground_state": {"method": "r²SCAN", "program": "dft", "energy_above_hull_meV_per_atom": 237, "band_gap_eV": 3.29, "magnetic_order": "none"}, "notes_on_the_results": {"notes": ["Spin–orbit coupling doesn't change the gap in r²SCAN on this structure, and so is taken not to change HSE06's.", "The remaining notes are on the crystal's structure and ground state.", "Another structure of this formula, one from the Materials Project in space group Pnma, lies 9 meV per atom below the crystal."]}, "run_times": {"this_property": ["HSE06 single point with band energies (12 atoms, 36 k-points, bands at 2 k-points): 16 s on 16 vCPUs (AMD EPYC).", "r²SCAN+SOC single point with band energies (12 atoms, 36 k-points, with a search for the band edges over many further k-points): 25 s on 16 vCPUs (AMD EPYC).", "Together these used 11 vCPU-minutes.", "Of these, the runs added for a study of the band edges with spin–orbit coupling (methods run: r²SCAN+SOC) used 6.7 vCPU-minutes.", "A calculation may also rest on runs that weren't added for it."]}}